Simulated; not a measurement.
{"formula": "Li3AgCl4", "space_group": "Pmn2_1", "property": "band gap", "method": {"name": "HSE06, without phonons or spin–orbit coupling, but for the values that name the coupling", "program": "dft"}, "values": {"band_gap_eV": 5.2, "gap_type": "direct", "valence_top_at": "Γ", "conduction_bottom_at": "Γ", "least_direct_gap_eV": 5.2, "band_gap_with_spin_orbit_eV": 5.13}, "structure": {"cell": {"a": 7.956, "b": 6.863, "c": 6.401}, "sites": [["Li", "2a", 0, 0.1737, 0], ["Li", "4b", 0.2488, 0.6654, 0.0018], ["Ag", "2a", 0, 0.8348, 0.4991], ["Cl", "2a", 0, 0.1927, 0.6309], ["Cl", "2a", 0, 0.8396, 0.0925], ["Cl", "4b", 0.2341, 0.3435, 0.1326]], "relaxed_in": "r²SCAN", "starting_structure": "a calculated one from the Alexandria database"}, "ground_state": {"method": "r²SCAN", "program": "dft", "energy_above_hull_meV_per_atom": 12, "band_gap_eV": 4.15, "magnetic_order": "none"}, "notes_on_the_results": {"notes": ["The gap with spin–orbit coupling is HSE06's, less the 0.07 eV that the coupling takes from the gap in r²SCAN on this structure."], "on_the_method": {"known_error": "In our tests on ten ionic halides to which it gave 4 to 6 eV, HSE06 was 1.1 to 2.6 eV narrower than the measured band gap."}}, "run_times": {"this_property": ["HSE06 single point with band energies (16 atoms, 3×3×3 k-mesh, bands at 7 k-points): 18 s on 16 vCPUs (AMD EPYC).", "r²SCAN+SOC single point with band energies (16 atoms, 36 k-points, with a search for the band edges over many further k-points): 39 s on 16 vCPUs (AMD EPYC).", "Together these used 15 vCPU-minutes.", "Of these, the runs added for a study of the band edges with spin–orbit coupling (methods run: r²SCAN+SOC) used 10 vCPU-minutes.", "A calculation may also rest on runs that weren't added for it."]}}